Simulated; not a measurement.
{"formula": "Ca3InN3", "space_group": "P6_3/m", "property": "elastic stiffness", "method": {"name": "r²SCAN, from the stresses under strains of about 1% with the atoms relaxed, at 0 K", "program": "dft", "known_error": "In our tests of r²SCAN on semiconductors and insulators without moments, the bulk modulus was typically 6% from the measured one (167 crystals), and the shear modulus 4%, mostly too high (57)."}, "notes": ["The constants are the independent ones, in Voigt's notation, with x along a and y in the plane of a and b.", "The first three moduli are a polycrystal's, as Hill's means of Reuss's and Voigt's bounds, and they give the sound speeds and the Debye temperature. The hydrostatic bulk modulus is a single crystal's, in the limit of zero pressure. The minimum conductivity is Cahill's estimate of what vibrations alone would carry in the same solid fully disordered, at high temperature, and isn't the crystal's.", "An elastically stable crystal can still have unstable vibrations."], "structure": {"cell": {"a": 7.42, "c": 5.047}, "sites": [["Ca", "6h", 0.3396, 0.0652, 0.25], ["In", "2c", "1/3", "2/3", 0.25], ["N", "6h", 0.0663, 0.6974, 0.25]], "relaxed_in": "r²SCAN", "starting_structure": "a calculated one from the Materials Project"}, "values": {"bulk_modulus_GPa": 80.2, "shear_modulus_GPa": 52.2, "young_modulus_GPa": 129, "poisson_ratio": 0.23, "elastically_stable": true, "elastic_constants_GPa": {"C11": 147, "C12": 49.7, "C13": 43.6, "C33": 155, "C44": 54.7}, "density_g_per_cm3": 3.82, "hydrostatic_bulk_modulus_GPa": 80.2, "bulk_modulus_bounds_GPa": [80.2, 80.2], "shear_modulus_bounds_GPa": [52.1, 52.3], "universal_anisotropy_index": 0.02, "bulk_over_shear_modulus": 1.54, "young_moduli_along_x_y_z_GPa": [124, 124, 136], "linear_compressibilities_along_x_y_z_per_TPa": [4.18, 4.18, 4.1], "longitudinal_sound_speed_km_per_s": 6.26, "transverse_sound_speed_km_per_s": 3.69, "mean_sound_speed_km_per_s": 4.09, "debye_temperature_K": 472, "minimum_lattice_thermal_conductivity_W_per_m_K": 1.1}, "ground_state": {"method": "r²SCAN", "program": "dft", "energy_above_hull_meV_per_atom": 76, "magnetic_order": "none"}, "notes_on_the_results": {"notes": ["The remaining notes are on the crystal's structure and ground state.", "Another structure of this formula, one built by analogy with a form of Ca₃AlN₃, in space group P2_1/c, lies 19 meV per atom below the crystal.", "At its size, the gap in r²SCAN is typically 20 to 40% too narrow, by our tests, and can be under half the real one."]}, "run_times": {"this_property": ["r²SCAN relaxation in a fixed cell for the elastic constants, 3 runs (14 atoms, 288 k-points): from 19 s (4 steps) to 29 s (1 step) on 4 vCPUs, summing to 76 s.", "r²SCAN relaxation in a fixed cell for the elastic constants, 2 runs (14 atoms, 288 k-points, 4 steps): 37 to 43 s each on 16 vCPUs (AMD EPYC).", "Together these used 26 vCPU-minutes."]}}